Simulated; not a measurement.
{"formula": "Ba5Ge2Te2", "space_group": "Cmce", "property": "relaxed structure and formation energy", "method": {"name": "r²SCAN+rVV10", "program": "dft"}, "notes": ["A learned potential took the relaxation's first steps, and DFT finished it. No distortion of lower symmetry was looked for, except any that an order of spins or orbitals brings, so the crystal may be unstable against one.", "The values with spin–orbit coupling rest on a further run, with no atom moved. All the others leave it out.", "The hull is built from a list of measured and predicted phases of these elements, in the same method. Most of those were relaxed by a learned potential and then loosely by DFT, which in a few left the potential's cell as it was.", "A label such as Ba1 counts that element's sites, in the structure's order.", "The formation energy is relative to bcc Ba, diamond Ge and trigonal Te.", "Our list of phases has no other structure of this formula, so none was compared.", "Without spin–orbit coupling, a narrow gap in r²SCAN+rVV10 of a compound of Sb, Te, Hg or Tl can be too wide as well as too narrow."], "caution": "Some of these results are doubtful; see the notes after them.", "values": {"formation_energy_eV_per_atom": -1.34, "energy_above_hull_meV_per_atom": 0, "cohesive_energy_eV_per_atom": 4.04, "band_gap_eV": 0.53, "gap_is_direct": false, "least_direct_gap_eV": 0.55, "density_g_per_cm3": 5.26, "volume_Å3_per_atom": 38.11, "magnetic_order": "none", "formation_energy_with_spin_orbit_eV_per_atom": -1.338, "band_gap_with_spin_orbit_eV": 0.53, "least_direct_gap_with_spin_orbit_eV": 0.56, "dimensions_of_bonding": 3, "is_polar": false, "nearest_neighbours_Å": {"Ge–Ge": 2.72, "Ba–Ge": 3.42, "Ba–Te": 3.51}, "neighbours": {"Ba1": "2 Te at 3.55 Å, 4 Ge (2 at 3.60 and 2 at 3.61 Å) and 8 Ba (4 at 4.01 and 4 at 4.03 Å)", "Ba2": "3 Ge (1 at 3.42, 1 at 3.43 and 1 at 3.61 Å), 3 Te (1 at 3.51, 1 at 3.54 and 1 at 3.56 Å) and 4 Ba at 4.01 to 4.34 Å", "Ge": "1 Ge at 2.72 Å and 8 Ba at 3.42 to 3.61 Å", "Te": "7 Ba at 3.51 to 3.56 Å"}, "lowest_mixture_of_other_formulas": [{"formula": "Ba3Ge2", "space_group": "P4_32_12", "share_of_atoms": 0.556, "formation_energy_eV_per_atom": -0.698, "structure_is_by_analogy": true}, {"formula": "BaTe", "space_group": "Fm-3m", "share_of_atoms": 0.444, "formation_energy_eV_per_atom": -2.114, "structure_is_from": "the Materials Project"}], "energy_above_that_mixture_meV_per_atom": -13}, "structure": {"cell": {"a": 17.398, "b": 8.875, "c": 8.884}, "sites": [["Ba", "4a", 0, 0, 0], ["Ba", "16g", 0.1322, 0.1714, 0.3307], ["Ge", "8f", 0, 0.1088, 0.6081], ["Te", "8d", 0.2042, 0, 0]], "relaxed_in": "r²SCAN+rVV10", "before_relaxation": {"source": "a guess, made by putting other elements into another crystal's structure, and relaxing or resizing it with learned potentials", "space_group": "Cmce", "cell": {"a": 17.453, "b": 8.935, "c": 8.951}, "sites": [["Ba", "4a", 0, 0, 0], ["Ba", "16g", 0.1317, 0.1696, 0.3327], ["Ge", "8f", 0, 0.111, 0.6107], ["Te", "8d", 0.2028, 0, 0]]}}, "notes_on_the_results": {"notes": ["With a gap as narrow as this crystal's, r²SCAN+rVV10 can put the wrong valley lowest, as it does in Ge.", "Through its 2 Te, Ba1 shares corners with 12 Ba (Ba–Te–Ba 69 to 143°). Through its 3 Te, Ba2 shares edges with 2 Ba, and corners with 14 Ba (Ba–Te–Ba 69 to 145°). That count leaves out Ge.", "The relaxed crystal is itself among the listed phases, one built by analogy with a form of Ba₅Ge₂I₂.", "No moments survive from a start with parallel spins.", "The band gap is indirect, from the zone-boundary point k = (0.5, 0.5, 0.5) to a point near k = (0, 0.54, 0.42). At their nearest, the two edges' k-points lie 0.19 Å⁻¹ apart. The least direct gap lies at a point near k = (0, 0.52, 0.44). Here k is in the reciprocal axes of the conventional cell."], "on_the_method": {"known_error": "On compounds with a large volume per atom in our tests, it missed measured formation enthalpies by 0.06 eV per atom and volumes by 1.7% on average. Its competing phases and elements may have used any of our builds. Put on one zero, their energies agreed within 0.13 meV per atom in nine of ten, but about one magnetic run in fifty ended in another state."}}, "run_times": {"relaxation_and_ground_state": ["The learned potential PET-MAD, first guess at the structure, which DFT may not use (18 atoms): 12 s on 4 vCPUs (Intel Xeon).", "r²SCAN+rVV10 single point (18 atoms, 3×3×3 k-mesh, spin-polarised): 21 s on 16 vCPUs (Intel Xeon).", "r²SCAN+rVV10 single point (18 atoms, 3×3×3 k-mesh): 28 s on 4 vCPUs (Intel Xeon).", "r²SCAN+rVV10 relaxation, 2 runs (18 atoms): 9 s (72 k-points, 2 steps) and 29 s (36 k-points, 5 steps) on 16 vCPUs.", "r²SCAN+rVV10 single point with band energies, 3 runs (18 atoms, 36 k-points): from 13 s (bands at 63 k-points) to 39 s (bands at 30 k-points) on 16 vCPUs, summing to 73 s.", "r²SCAN+rVV10+SOC single point with band energies (18 atoms, 3×3×3 k-mesh, bands at 13 k-points): 42 s on 16 vCPUs (Intel Xeon).", "Together these used 49 vCPU-minutes."]}}